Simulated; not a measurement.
{"property": "capture of carriers at a defect's level", "host": "bulk 2H-MoS₂", "formula": "MoS2", "space_group": "P6_3/mmc", "defect": "F on a site of S", "symbol": "F_S", "level": "(+1/0)", "series": ["Capture at the levels of F_S in bulk 2H-MoS₂", "Capture at the (+1/0) level of F_S in bulk 2H-MoS₂, alone and with a neighbouring defect", "Capture at the (+1/0) level of defects on a site of S in bulk 2H-MoS₂", "Capture at the (+1/0) level of F on an anion's site, in several hosts"], "method": "Every value is calculated by DFT, and not measured, in our plane-wave PAW DFT code. Each is under its method's name: the screened hybrid HSE06; DD-r²SCAN, which is r²SCAN with a share of 1/ε∞ = 0.084 of unscreened exact exchange; the middle-range hybrid HISS; or plain r²SCAN, whose gap is too narrow. The cell has 120 sites, on the measured lattice (Physical Review B 65, 0921051, 2002), with one mean-value k-point and smooth cutoffs centred on 510 eV (HSE06 and HISS) and 570 eV (DD-r²SCAN and r²SCAN). Each charge's start came from a search of many sites, shapes and spins in r²SCAN and HSE06, on an earlier build. HSE06 relaxed those starts. To find two states that a downhill path joins, one charge's structure is then given the other charge and relaxed. Each method relaxed both states at those spins, and followed each along the line through the minima, with closed shells kept unpolarised. Lower electronic states were searched for at both minima's structures, and not at the other points. The points take a looser SCF tolerance than the default, which moved a test's energy by under 0.2 meV. Where the carrier leaves its orbital on the defect, the difference of the two curves is extended as a straight line. Levels have Kumagai and Oba's correction (Phys. Rev. B 89, 195205), and count from that method's own band edges. The ions beyond the cell are added, as a second vibration that a point charge displaces, to the relaxation energies, Huang–Rhys factors, light, barriers and cross-sections. Cross-sections follow Alkauskas, Yan and Van de Walle (Phys. Rev. B 90, 075202), on each method's anharmonic curves. All take HSE06's electron–phonon coupling with the bands within 26 meV of the edge, uncorrected for the cell's charge, and a point charge's Sommerfeld factor at HSE06's harmonic mean mass. That analysis is by our own code. There is no spin–orbit coupling, dispersion term, vibrational entropy or narrowing of the gap by vibrations.", "lab_check": {"result": "This kind missed most of the marks that were set before it was compared with measurements. Only its levels passed. The figures are HSE06's, mostly for Si, Ge and GaN, and no gate oxide or silicon nitride was checked.", "levels": "Passed in HSE06 and DD-r²SCAN, and missed in the other two. 55 of 57 were found, and missed by 0.13 eV on average (10% of the gap), and by up to 0.67. DD-r²SCAN's missed by 0.13, HISS's by 0.18 and r²SCAN's by 0.28. Differences within a host missed by 0.14 eV, which is 90% of their mean size, though those over 0.2 eV had the right sign in 93% of pairs. The only three in oxides (Ga₂O₃ and ZnO) were all about 0.4 eV too shallow (34 to 71% of their depth). HSE06's gaps of GaN and AlN are 8% too narrow, and the other hybrids' 5 to 16% too wide. Oxides' gaps may be further off.", "relaxation_energies": "Missed. 20 were too large by 0.17 eV on average (53% of the measured mean), as an offset and not a factor, and the other hybrids' were larger still. In GaN about 0.07 eV of that comes from how the measured ones are defined. Changes within a host were good to 28%, and those over 0.1 eV had the right sign in 96% of pairs. Ten phonon energies were 37% too low, largely as they leave out the ions beyond the cell.", "light": "Missed. All 16 energies were too low, by 0.45 eV on average (17%; DD-r²SCAN's missed by 12% and HISS's by 11%) and by up to 1.3 in ZnO, though changes over 0.2 eV within a host all had the right sign. Ten widths in GaN were within 11% on average, but their order was unreliable.", "cross_sections": "Missed badly. 30 of 44 got a value. The 16 that release under three times their relaxation energy were off by a median factor of 10, and by up to 10⁵. The other 14 were off by a median factor of about 6,000, and by up to 10¹⁰ or more, nearly all too low, as were all 7 at attractive centres.", "barriers": "Missed. The cross-sections' own had a value for only 11, which missed by 0.02 eV on average, or as much as their size. Of the 16 classical barriers on the curves, 8 were under 0.1 eV, and the rest were 0.12 to 2.3 eV. So a high barrier or a small cross-section here doesn't show that the real capture is slow."}, "known_error": "A random sample, of 69 levels of 25 defects, was repeated in HSE06 in a cell about twice as large, at one k-point. In gaps over 2 eV the levels moved by 0.3% of the gap on average, the relaxation energies by 1.5% of their mean and the barriers by 5% of theirs. In narrower gaps those were 1.3%, 7% and 27%, the last mostly in a few cases. Cross-sections typically moved under twofold, but at worst by over 10⁵ (in Ge). By the later, fuller set of those repeats, about one in nine distances between the minima, and one in seven Huang–Rhys factors, moved by 10% or more. Searching 26 crossings in all coordinates changed their barriers by about 20% of their mean, and lowered 5 by over 0.1 eV. In a small cell, VASP's HSE06 repeated 172 sums of the two relaxation energies to 0.3% of their mean in the wider gaps, and to 0.5% in the narrower. In one more it ended in another electronic state, and was 55% higher. A barrier that rests on an extended curve is rough. Searching 61 defects again, with three times the random moves, found a lower state at 7 of their 183 stable charges (4%).", "definitions": "Q is the mass-weighted distance along the straight line from the higher charge's minimum (x = 0) to the lower's (x = 1). A charge's relaxation energy is its energy at the other's structure above its own minimum. Its phonon energy is from the cell's curvature along Q about that minimum, and its Huang–Rhys factor counts the phonons in its relaxation. A barrier on the curves is the least classical energy at which the two states meet, with the carrier at its band's edge. Tunnelling or a crossing off the line can make a real activation energy far lower, and a repulsive centre's field adds to it. Marcus's is (released − λ)²/4λ, for the mean relaxation energy λ, where the two are within twofold. A capture is inverted if it releases more than the final charge's relaxation energy. Light's energies are vertical ones, between the level and that band's edge. They're given where they lie in the gap and both charges keep the carrier on the defect, and don't show that it glows. A width is at half height, for a Gaussian. It takes one vibration along the line for all those in the cell, and so is narrower than they would give wherever soft and stiff ones both take part. A cross-section is for direct capture by many phonons alone, into one final structure, and is the coefficient over √(3kT/m), with the density-of-states mass. It leaves out capture through excited or hydrogen-like states, other vibrations, Auger capture and light, so a real one can be far larger. The carrier is taken to be in its band, though many oxides trap holes by themselves. A host's atom between the sites, with an empty site beside it, has sometimes just swung aside by about 1 Å, with its bonds whole. A small v is a vacancy.", "notes_with_values_in_HSE06_unless_they_name_another_method": ["Some of these results are doubtful; see the notes after them."], "band_gap_eV": {"HSE06": 1.34, "DD-r²SCAN": 1.37, "HISS": 1.33, "r²SCAN": 0.99}, "level_above_valence_band_eV": {"HSE06": 0.52, "DD-r²SCAN": 0.56, "HISS": 0.45, "r²SCAN": 0.44}, "distance_between_the_minima_u½Å": {"HSE06": 2.43, "DD-r²SCAN": 2.29, "HISS": 2.43, "r²SCAN": 2.2}, "longest_move_of_an_atom_Å": {"HSE06": 0.32, "DD-r²SCAN": 0.3, "HISS": 0.31, "r²SCAN": 0.3}, "states": [{"charge": 1, "net_spin_μB": 0, "structure_in_HSE06": "One F lies 0.34 Å from a 3-fold site of S, with 3 Mo at 2.20 Å and 1 S at 2.77 Å.", "relaxation_energy_eV": {"HSE06": 0.41, "DD-r²SCAN": 0.39, "HISS": 0.43, "r²SCAN": 0.35}, "phonon_energy_meV": {"HSE06": 32, "DD-r²SCAN": 32, "HISS": 32, "r²SCAN": 32}, "Huang_Rhys_factor": {"HSE06": 13.0, "DD-r²SCAN": 12.0, "HISS": 13.0, "r²SCAN": 11.0}}, {"charge": 0, "net_spin_μB": 1, "structure_in_HSE06": "One F lies 0.37 Å from a 3-fold site of S, with 3 Mo at 2.13 to 2.66 Å.", "relaxation_energy_eV": {"HSE06": 0.34, "DD-r²SCAN": 0.29, "HISS": 0.3, "r²SCAN": 0.26}, "phonon_energy_meV": {"HSE06": 22, "DD-r²SCAN": 22, "HISS": 22, "r²SCAN": 21}, "Huang_Rhys_factor": {"HSE06": 15.0, "DD-r²SCAN": 13.0, "HISS": 13.0, "r²SCAN": 12.0}}], "electron_capture": {"reaction": "F_S(+1) + e⁻ → F_S(0)", "centre": "attractive", "energy_released_eV": {"HSE06": 0.82, "DD-r²SCAN": 0.8, "HISS": 0.87, "r²SCAN": 0.55}, "barrier_rests_on_an_extended_curve_in": "HSE06, DD-r²SCAN, HISS and r²SCAN", "barrier_on_the_curves_eV": {"HSE06": "0.4 to 1.0, by where the extension begins", "DD-r²SCAN": "0.5 to 1.4, by where the extension begins", "HISS": 0.57, "r²SCAN": "0.1 to 0.3, by where the extension begins"}, "Marcus's_barrier_eV": {"HSE06": 0.13, "DD-r²SCAN": 0.16, "HISS": 0.17, "r²SCAN": 0.05}, "emitted_light_eV": {"HSE06": 0.48, "DD-r²SCAN": 0.51, "HISS": 0.57, "r²SCAN": 0.29}, "absorbed_light_that_frees_the_carrier_eV": {"HSE06": 1.23, "DD-r²SCAN": 1.19, "HISS": 1.31, "r²SCAN": 0.91}, "doubts_on_the_cross_section": "An attractive centre often captures much faster through its hydrogen-like states.", "direct_multiphonon_cross_section_at_300_K_cm²": {"HISS": 1.9e-17}, "in_HSE06": {"coupling_eV_per_u½Å": 0.024, "coupling_taken_at": "F_S(0)", "Sommerfeld_factor_at_300_K": 10.0}}, "hole_capture": {"reaction": "F_S(0) + h⁺ → F_S(+1)", "centre": "neutral", "energy_released_eV": {"HSE06": 0.52, "DD-r²SCAN": 0.56, "HISS": 0.45, "r²SCAN": 0.44}, "barrier_on_the_curves_eV": {"HSE06": 0.01, "DD-r²SCAN": 0.03, "HISS": 0.0, "r²SCAN": 0.01}, "Marcus's_barrier_eV": {"HSE06": 0.01, "DD-r²SCAN": 0.04, "HISS": 0.01, "r²SCAN": 0.01}, "emitted_light_eV": {"HSE06": 0.11, "DD-r²SCAN": 0.18, "r²SCAN": 0.08}, "absorbed_light_that_frees_the_carrier_eV": {"HSE06": 0.85, "DD-r²SCAN": 0.86, "HISS": 0.75, "r²SCAN": 0.7}, "no_cross_section": "No usable electron–phonon coupling was obtained."}, "agreement_between_methods": {"the_level_lies": {"in the gap's lower half": "HSE06, DD-r²SCAN, HISS and r²SCAN"}, "the_electron's_capture_is": {"inverted": "HSE06, DD-r²SCAN, HISS and r²SCAN"}, "the_hole's_capture_is": {"inverted": "HSE06, DD-r²SCAN, HISS and r²SCAN"}, "range_of_λ_among_the_hybrids_as_percent_of_its_mean": 9}, "atoms_in_HSE06": {"orbital_that_takes_the_carrier": "By Löwdin's projections at x = 0.5 and one k-point, which can make like atoms differ, it has 54% on Mo3 (mostly d), 6% on Mo1 (mostly d) and 5% on Mo2 (mostly d), and 5% on the half of the atoms that is furthest from the defect.", "bonds_and_near_distances_that_change_most_Å_from_+1_to_0": ["Mo3–F1 2.200 → 2.658", "Mo2–F1 2.200 → 2.135", "Mo1–F1 2.199 → 2.134", "S1–Mo3 2.382 → 2.358", "Mo3–S3 2.369 → 2.355", "Mo3–S2 2.369 → 2.355"], "columns": "atom | place at x = 0, in Å from the defect's middle | move to x = 1, in Å | moments at x = 0 and 1, in μB | Bader charges likewise", "nearest_atoms": ["F1 | 0.00 0.00 0.00 | -0.26 -0.15 -0.12 | 0.00 0.06 | -0.72 -0.74", "Mo1 | 0.00 -1.82 1.23 | -0.02 0.01 -0.04 | 0.00 0.05 | 1.38 1.40", "Mo2 | -1.58 0.91 1.23 | 0.00 -0.02 -0.04 | 0.00 0.05 | 1.37 1.40", "Mo3 | 1.58 0.91 1.23 | 0.09 0.05 0.11 | 0.00 0.78 | 1.37 1.29", "S1 | 0.00 0.00 2.77 | 0.02 0.01 -0.04 | 0.00 0.00 | -0.65 -0.70", "S2 | 1.61 2.73 2.75 | -0.01 0.08 0.05 | 0.00 0.02 | -0.62 -0.66", "S3 | 3.17 0.03 2.75 | 0.06 -0.05 0.05 | 0.00 0.02 | -0.62 -0.66"]}, "curves_in_HSE06": {"columns": "x | Q in u½Å | the cell's energy in eV above its own minimum, of F_S(+1) | of F_S(0). Brackets mark a point that the curve leaves out, as one charge's electrons are changing their state there or before it, and a dash one that wasn't obtained.", "points": ["-1.20 | -2.91 | 2.684 | –", "-0.98 | -2.38 | 1.472 | –", "-0.73 | -1.77 | 0.654 | –", "-0.50 | -1.22 | 0.257 | (0.523)", "0.00 | 0.00 | 0.000 | (0.336)", "0.25 | 0.61 | 0.038 | 0.195", "0.50 | 1.22 | 0.131 | 0.086", "0.75 | 1.82 | 0.258 | 0.021", "1.00 | 2.43 | 0.410 | 0.000", "1.63 | 3.97 | 0.887 | 0.139", "2.32 | 5.64 | 1.565 | 0.602", "3.01 | 7.33 | 2.474 | 1.398", "3.75 | 9.11 | 3.723 | 2.589"]}, "host_crystal": {"primitive_cell_Å": ["3.1690 0.0000 0.0000", "-1.5845 2.7444 0.0000", "0.0000 0.0000 12.3240"], "supercell_matrix": [[4, 0, 0], [0, -1, -1], [3, 5, 0]], "nearest_image_Å": 12.7, "means_over_directions_in_r²SCAN": {"optical_permittivity": 11.87, "static_permittivity": 12.0, "mean_longitudinal_optical_phonon_meV": 49}, "masses_of_one_band_and_valley_in_HSE06": {"electron": {"density_of_states": 1.8, "harmonic_mean": 0.58}, "hole": {"density_of_states": 0.68, "harmonic_mean": 0.67}}}, "notes_on_the_results": {"notes_with_values_in_HSE06_unless_they_name_another_method": ["In HSE06, DD-r²SCAN and r²SCAN the range of the electron's barrier includes an extension from a point at which two orbitals seem to mix, which tends to be too high.", "In HSE06, DD-r²SCAN, HISS and r²SCAN the carrier changes its orbital on the defect between the minima. The curves keep to one orbital, so barriers beyond that change are less sure."]}, "run_times": ["HSE06 relaxation and search for lower electronic states in our DFT code, 3 runs (120 atoms): 29 to 41 s each on one H100.", "HSE06 in our DFT code: both charges' relaxations, the points of both curves, and the searches for lower electronic states (120 atoms): 276 s on one H100.", "HSE06 relaxation of the perfect supercell, and band edges in the primitive cell, in our DFT code (120 atoms): 17 s on one H100.", "HSE06 electron–phonon couplings with the band edges in our DFT code (120 atoms): 147 s on one H100.", "DD-r²SCAN in our DFT code: both charges' relaxations, the points of both curves, and the searches for lower electronic states (120 atoms): 279 s on one H100.", "DD-r²SCAN relaxation of the perfect supercell, and band edges in the primitive cell, in our DFT code (120 atoms): 24 s on one H100.", "HISS in our DFT code: both charges' relaxations, the points of both curves, and the searches for lower electronic states (120 atoms): 381 s on one H100.", "HISS relaxation of the perfect supercell, and band edges in the primitive cell, in our DFT code (120 atoms): 26 s on one H100.", "r²SCAN in our DFT code: both charges' relaxations, the points of both curves, and the searches for lower electronic states (120 atoms): 1,352 s on 32 vCPUs (AMD EPYC 9755).", "r²SCAN relaxation of the perfect supercell, and band edges in the primitive cell, in our DFT code (120 atoms): 29 s on 32 vCPUs (Intel Xeon 6975P-C)."]}